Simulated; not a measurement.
{"formula": "Fe2B2O5", "space_group": "P1", "property": "a calculation that gave no result", "of": {"calculation": "magnetocrystalline anisotropy", "settings": {"functional": "r2SCAN", "self-consistent": false}}, "method": {"name": "magnetocrystalline anisotropy, for the crystal as relaxed in r²SCAN+U (U = 2.5 eV on Fe)", "program": "dft"}, "notes": ["The remaining notes are on the crystal's structure and ground state.", "In our tests on oxides, the gap in r²SCAN with a U missed measured ones by 0.5 eV on average, and was about as often too wide as too narrow.", "r²SCAN+U can choose the wrong magnetic order, or give one to a crystal that really has none."], "caution": "The crystal's structure or ground state is in some doubt; see the notes after the results.", "structure": {"cell": {"a": 3.167, "b": 4.977, "c": 6.44, "alpha": 68.79, "beta": 88.47, "gamma": 87.11}, "sites": [["Fe", "1a", 0, 0, 0], ["Fe", "1a", 0.4931, 0.51, 0.5945], ["B", "1a", 0.558, 0.4456, 0.1095], ["B", "1a", 0.9189, 0.0803, 0.4948], ["O", "1a", 0.0187, 0.1856, 0.6559], ["O", "1a", 0.4934, 0.7322, 0.0585], ["O", "1a", 0.5135, 0.3115, 0.9616], ["O", "1a", 0.6744, 0.2909, 0.3295], ["O", "1a", 1.0033, 0.8119, 0.4934]], "relaxed_in": "r²SCAN+U (U = 2.5 eV on Fe)", "starting_structure": "a calculated one from the Alexandria database"}, "ground_state": {"method": "r²SCAN+U", "program": "dft", "energy_above_hull_meV_per_atom": 65, "magnetic_order": "antiferromagnetic"}, "notes_on_the_results": {"notes": ["The anisotropy is not settled, since the spins' response to spin–orbit coupling comes out unstable. An unstable response may be the method's fault, or the calculated collinear order may be no minimum.", "The remaining notes are on the crystal's structure and ground state.", "Another structure of this formula, one from the Materials Project in space group P-1, lies 57 meV per atom below the crystal.", "The lowest calculated mixture of competing phases rests on the fitted energy of Fe, with which that metal's compounds are usually off by 0.1 eV for each of its atoms, and seldom by over 0.3. Alloys and other metal-rich compounds of Fe are left out in r²SCAN+U, and one of them might lower the mixture."]}, "run_times": {"this_calculation": ["r²SCAN single point with force-theorem magnetic anisotropy, stopped by an error, 3 runs (18 atoms, 64 k-points, spin-polarised): 59 s to 2.7 min each on 16 vCPUs, summing to 5.8 min."]}}